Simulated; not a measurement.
{"formula": "Mg7Zr", "space_group": "Fm-3m", "property": "magnetic moments under pressure", "method": {"name": "r²SCAN, from cells of slightly less and more volume with the shape and atoms relaxed, at 0 K", "program": "dft", "known_error": "In our tests of r²SCAN on three strongly magnetic metals, the net moment's fall with pressure was within 12% of the measured one in two of them, but three times too small in YFe₂, and in 29 crystals whose d ln m/d ln V was 1 or more, another meta-GGA found no magnetic order in half, and typically differed by a factor of two in the rest."}, "notes": ["The remaining notes are on the crystal's structure and ground state.", "r²SCAN can give a metal moments that are too large, or that the real one lacks, and can choose the wrong order."], "caution": "The crystal's structure or ground state is in some doubt; see the notes after the results.", "values": {"log_moment_slope_with_log_volume": 1.11, "hydrostatic_bulk_modulus_GPa": 46.2}, "structure": {"cell": {"a": 8.974}, "sites": [["Mg", "4a", 0, 0, 0], ["Mg", "24d", 0, 0.25, 0.25], ["Zr", "4b", 0.5, 0.5, 0.5]], "relaxed_in": "r²SCAN", "starting_structure": "a calculated one from the Alexandria database"}, "ground_state": {"method": "r²SCAN", "program": "dft", "energy_above_hull_meV_per_atom": 53, "magnetic_order": "ferromagnetic"}, "notes_on_the_results": {"notes": ["With 2% less and more volume (steps of 0.02 in ln V), and the shape and atoms relaxed, in the same magnetic order, the pressure changes by +0.96 and −0.89 GPa, which is a bulk modulus of 46.2 GPa.", "The integral of the spin density's size, which is 0.22 μB per atom, changes by −2.17% when squeezed and by +2.26% when stretched, so d ln m/d ln V is 1.11. The net moment changes by −0.022 and +0.023 μB per formula unit.", "The remaining notes are on the crystal's structure and ground state.", "Another structure of this formula, one from Alexandria in space group I4/mmm, lies 34 meV per atom below the crystal."]}, "run_times": {"this_property": ["r²SCAN relaxation in a fixed cell, 3 runs (8 atoms, 8×8×8 k-mesh, spin-polarised, 1 step): 8 to 11 s each on 16 vCPUs (Intel Xeon), summing to 28 s."]}}